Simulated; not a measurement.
{"formula": "TaV2MoO6", "space_group": "R3", "property": "Bader charges", "method": {"name": "r²SCAN+U (U = 1 eV on V and 2.7 eV on Mo), with Bader's analysis of the density", "program": "our DFT code", "known_error": "In our tests on over 100 crystals, our DFT code's and VASP's mean charges of an element differed by 0.01 e in the median, and by about 0.3 e at most, in perchlorates, where our DFT code's match a calculation with all the electrons."}, "notes": ["A Bader charge is not an oxidation state: in a salt it's usually smaller, and in an alloy it also counts how the atoms share the space.", "Our own script averages the atoms' charges, and gives any maximum of the density on a bond between two like atoms of a non-metal or metalloid to those atoms.", "The values leave out spin–orbit coupling.", "The remaining notes are on the crystal's structure and ground state.", "The gap in r²SCAN+U may be too narrow, but a U on Mo or W can also open a gap in a crystal that is really a metal.", "r²SCAN+U can choose the wrong magnetic order, or give one to a crystal that really has none."], "caution": "The crystal's structure or ground state is in some doubt; see the notes after the results.", "structure": {"cell": {"a": 5.182, "c": 14.574}, "sites": [["Ta", "3a", 0, 0, 0], ["V", "3a", 0, 0, 0.1906], ["V", "3a", 0, 0, 0.6913], ["Mo", "3a", 0, 0, 0.5022], ["O", "9b", 0.0084, 0.7016, 0.0916], ["O", "9b", 0.0193, 0.3326, 0.5979]], "relaxed_in": "r²SCAN+U (U = 1 eV on V and 2.7 eV on Mo)", "starting_structure": "a calculated one from the Alexandria database"}, "values": {"mean_charges_e": {"Ta": 2.92, "V": 1.58, "Mo": 1.92, "O": -1.33}, "mean_basin_volumes_Å3": {"Ta": 9.2, "V": 9.4, "Mo": 12.3, "O": 12.1}}, "ground_state": {"method": "r²SCAN+U", "program": "our DFT code", "energy_above_hull_meV_per_atom": 69, "magnetic_order": "antiferromagnetic", "kind_of_order_is_decided_in_this_method": false}, "notes_on_the_results": {"notes": ["The remaining notes are on the crystal's structure and ground state.", "The lowest calculated mixture of competing phases rests on the fitted energy of Mo, with which that metal's compounds are usually off by 0.1 eV for each of its atoms, and seldom by over 0.3. Alloys and other metal-rich compounds of Mo are left out in r²SCAN+U, and one of them might lower the mixture.", "The magnetic order is undecided, since the runs disagree on how the lowest states rank."]}, "run_times": {"this_property": ["Our DFT code, r²SCAN+U single point with Bader charges (20 atoms, 196 k-points, spin-polarised): 27 s on 16 vCPUs (AMD EPYC)."]}}